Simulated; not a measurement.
{"formula": "Ca3C3Se", "space_group": "P-6m2", "property": "large polarons", "method": {"name": "r²SCAN, by Fröhlich's model and Feynman's solution of it, from the band masses, the Born charges and the vibrations at Γ", "program": "dft", "known_error": "In our tests on six simple semiconductors and halides, the electrons' coupling lay within 20% of the value that follows from measurements in five (listed by Devreese, arXiv:cond-mat/0004497) and was half of it in CuCl (whose measured phonon we took from memory), and holes, edges of d or f bands and compounds of Pb, Bi or Po weren't tested."}, "notes": ["Spin–orbit coupling is left out. Where an edge is made of the levels of Se, other than s levels, it can change that carrier's mass severalfold, and the other values change with the mass.", "Masses are in electron masses, at the polar phonons' energy from each band edge, and α is the Fröhlich coupling. The model leaves out short-range forces, which can trap a carrier whatever its α.", "The remaining notes are on the crystal's structure and ground state.", "The gap in r²SCAN is typically 20 to 30% too narrow, by our tests."], "caution": "Some of these results are doubtful; see the notes after them.", "values": {"electron_frohlich_coupling": 3.02, "electron_polaron_binding_meV": 122, "electron_polaron_mass_m_e": 2.8, "hole_frohlich_coupling": 2.14, "hole_polaron_binding_meV": 84, "hole_polaron_mass_m_e": 1.2, "mean_longitudinal_polar_phonon_meV": 38}, "structure": {"cell": {"a": 4.076, "c": 9.236}, "sites": [["Ca", "1a", 0, 0, 0], ["Ca", "2h", "1/3", "2/3", 0.3053], ["C", "1e", "2/3", "1/3", 0], ["C", "2i", "2/3", "1/3", 0.1439], ["Se", "1b", 0, 0, 0.5]], "relaxed_in": "r²SCAN", "starting_structure": "a calculated one from the Open Quantum Materials Database"}, "ground_state": {"method": "r²SCAN", "program": "dft", "energy_above_hull_meV_per_atom": 95, "magnetic_order": "none"}, "notes_on_the_results": {"notes": ["ε∞ is 5.21 and ε₀ is 15.6, and 1/ε∞ − 1/ε₀, as a mean over directions, is 0.128. The longitudinal polar modes that screen most lie between 22 and 53 meV.", "Electrons, at M: the conductivity mass is 1.2, and α uses ⟨√m⟩² = 1.5. Summed over the polar modes, α is 3.02, and with a mean phonon of 39 meV the length √(ħ/2mω) is 8.2 Å. The polaron is bound by 122 meV, and its mass is 2.8. With the band's anisotropy, the coupling is taken to add to the polaron's mass as α = 3.71 would in a round band. By direction and band, the masses run from about 0.62 to 5.2 or more, so one mass stands for them only roughly.", "Holes, at A: the conductivity mass is 0.77, and α uses ⟨√m⟩² = 0.74, over 2 bands. Summed over the polar modes, α is 2.14, and with a mean phonon of 38 meV the length √(ħ/2mω) is 11.6 Å. The polaron is bound by 84.3 meV, and its mass is 1.2. The bands' mixing, which is left out, would make the polaron heavier.", "With so narrow a calculated gap, ε∞ and a light band's mass can be far off, and the polarons' values with them."]}, "run_times": {"this_property": ["r²SCAN DFPT Γ-point phonons, permittivity and Born charges with their ground state (7 atoms, 147 k-points, further k-points of its own for the field's response): 16 s on 16 vCPUs (AMD EPYC).", "r²SCAN single point with band energies, 2 runs (7 atoms, 108 k-points): 10 s (bands at 42 k-points) and 11 s (bands at 49 k-points) on 4 vCPUs (AMD EPYC).", "Together these used 5.7 vCPU-minutes."]}}